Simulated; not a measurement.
{"formula": "KPb2Cl5", "space_group": "P2_1/c", "property": "the band gap in LAK, TASK, mTASK or HLE17, semilocal stand-ins for a hybrid", "method": {"name": "a meta-GGA made for gaps, starting from the crystal as relaxed in r²SCAN+rVV10", "program": "VASP 6.6.1", "settings": {"functional": "HLE17"}, "run_in": "HLE17", "in_general": "Each meta-GGA is self-consistent on the ground state's structure and magnetic order, without spin–orbit coupling. Against measured gaps, our mean signed errors for s–p semiconductors and for insulators over 4.5 eV were: TASK +0.1 and −0.5 eV, mTASK +0.4 and +0.5, LAK −0.2 and −2.4, HLE17 −0.3 and −1.7, and r²SCAN −0.6 and −2.5. All were low for oxides with empty d shells, and TASK averaged −0.7 in oxides and fluorides. VASP gives the levels, and our own scripts find the band edges. Any check in GPAW calls Libxc through a wrapper of our own for LAK and HLE17, and makes some of its PAW files afresh.", "caveats": ["HLE17's authors scaled its exchange and correlation empirically, partly to match semiconductors' measured band gaps, and this crystal may have been among those used."]}, "values": {"band_gap_in_HLE17_in_eV": 4.52, "excess_of_the_least_direct_gap_over_the_band_gap_in_HLE17_in_eV": 0.1}, "structure": {"cell": {"a": 8.81, "b": 7.871, "c": 12.409, "beta": 89.98}, "sites": [["K", "4e", 0.0088, 0.0513, 0.3302], ["Pb", "4e", 0.2449, 0.5689, 0.4931], ["Pb", "4e", 0.5065, 0.0124, 0.3248], ["Cl", "4e", 0.0422, 0.1786, 0.0843], ["Cl", "4e", 0.2638, 0.6891, 0.7222], ["Cl", "4e", 0.2702, 0.156, 0.8113], ["Cl", "4e", 0.2747, 0.5386, 0.9988], ["Cl", "4e", 0.4571, 0.1671, 0.0978]], "relaxed_in": "r²SCAN+rVV10", "starting_structure": "a measured one from the Crystallography Open Database"}, "notes_on_the_results": {"notes": ["Band gap in HLE17, by VASP, on the structure that r²SCAN+rVV10 gave: 4.52 eV, indirect, from Γ to a point near k = (0.11, 0.37, 0.3). The least direct gap is 4.63 eV, at a point near k = (0.14, 0.22, 0.11). Here k is in the reciprocal axes of the conventional cell.", "Band gap in r²SCAN+rVV10 itself, by our DFT code in the ground state: 4.03 eV, indirect, from Γ to a point near k = (0.06, 0.39, 0.33)."]}, "run_times": {"this_calculation": ["VASP, HLE17 ground state and band-edge search (32 atoms, 18 k-points): 92 min on 16 vCPUs (AMD EPYC)."]}}